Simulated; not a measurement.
{"formula": "C14H10Cl2N2", "space_group": "P2_1/c", "property": "relaxed structure and formation energy", "method": {"name": "r²SCAN+rVV10", "program": "dft", "known_error": "On molecular and organic crystals with hydrogen in our tests, none with a Hubbard U, it put 14 formation energies 0.1 eV per atom below their measured enthalpies, and made volumes 5% too small, on average. Its competing phases and elements may have used any of our builds. Put on one zero, their energies agreed within 0.13 meV per atom in nine of ten, but about one magnetic run in fifty ended in another state."}, "notes": ["The hull is built from a list of measured and predicted phases of these elements, in the same method. Most of those were relaxed by a learned potential and then loosely by DFT, which in a few left the potential's cell as it was.", "The formation energy leaves out zero-point energy, which matters with so much hydrogen.", "The cohesive energy is relative to free atoms, and not to free molecules.", "An organic compound can lie far above the hull and still keep, since its bonds change only over high barriers.", "The groups are judged by their atoms' distances, and leave out bonds to metals.", "A label such as C1 counts that element's sites, in the structure's order.", "The formation energy is relative to graphite, H₂ molecules, N₂ molecules and Cl₂ molecules.", "Our list of phases has no other structure of this formula, so none was compared.", "In a crystal of molecules, the gap in r²SCAN+rVV10 was typically 35 to 45% narrower than by G₀W₀ in our tests."], "structure": {"cell": {"a": 3.769, "b": 13.37, "c": 11.616, "beta": 92.89}, "sites": [["C", "4e", 0.0212, 0.1472, 0.1214], ["C", "4e", 0.0222, 0.2442, 0.0804], ["C", "4e", 0.1673, 0.1262, 0.2311], ["C", "4e", 0.1698, 0.1773, 0.6473], ["C", "4e", 0.1707, 0.0757, 0.6036], ["C", "4e", 0.316, 0.2019, 0.2996], ["C", "4e", 0.3158, 0.2012, 0.7575], ["H", "4e", 0.0895, 0.7384, 1.0049], ["H", "4e", 0.095, 0.5878, 0.4316], ["H", "4e", 0.1655, 0.0505, 0.264], ["H", "4e", 0.3361, 0.02, 0.649], ["H", "4e", 0.4309, 0.1852, 0.3848], ["N", "4e", 0.0216, 0.55, 0.9865], ["Cl", "4e", 0.4932, 0.1078, 0.8477]], "relaxed_in": "r²SCAN+rVV10", "before_relaxation": {"source": "a measured one from the Crystallography Open Database", "space_group": "P2_1/c", "cell": {"a": 3.945, "b": 13.548, "c": 11.993, "beta": 93.93}, "sites": [["C", "4e", 0.0033, 0.1496, 0.1126], ["C", "4e", 0.0082, 0.2458, 0.0745], ["C", "4e", 0.1449, 0.1277, 0.2178], ["C", "4e", 0.1555, 0.1787, 0.6402], ["C", "4e", 0.1598, 0.0771, 0.5988], ["C", "4e", 0.2921, 0.1999, 0.285], ["C", "4e", 0.2958, 0.2037, 0.7464], ["H", "4e", 0.0887, 0.7395, 0.9964], ["H", "4e", 0.095, 0.6, 0.4324], ["H", "4e", 0.1408, 0.063, 0.2436], ["H", "4e", 0.3006, 0.031, 0.6361], ["H", "4e", 0.3884, 0.1844, 0.3558], ["N", "4e", 0.0248, 0.5504, 0.987], ["Cl", "4e", 0.4759, 0.1137, 0.8354]]}}, "values": {"formation_energy_eV_per_atom": 0.03, "energy_above_hull_meV_per_atom": 355, "cohesive_energy_eV_per_atom": 5.1, "band_gap_eV": 2.23, "gap_is_direct": false, "least_direct_gap_eV": 2.45, "density_g_per_cm3": 1.57, "volume_Å3_per_atom": 10.44, "magnetic_order": "none", "covalent_groups_of_non_metals_per_formula_unit": {"C14H10Cl2N2": 1}, "dimensions_of_bonding": 0, "is_polar": false, "nearest_neighbours_Å": {"C–H": 1.08, "C–N": 1.29, "C–C": 1.38, "C–Cl": 1.74}, "neighbours": {"C1, C2, C3 and C6": "1 H at 1.08 Å and 2 C at 1.38 to 1.40 Å (C–C–C 119 to 121°)", "C4": "3 C (1 at 1.40, 1 at 1.41 and 1 at 1.45 Å)", "C5": "1 H at 1.09 Å, 1 N at 1.29 Å and 1 C at 1.45 Å (N–C–C 121°)", "C7": "2 C at 1.39 and 1.41 Å (122° apart) and 1 Cl at 1.74 Å", "H1, H2, H3, H4 and H5": "1 C at 1.08 to 1.09 Å", "N": "1 C at 1.29 Å and 1 N at 1.39 Å (C–N–N 112°)", "Cl": "1 C at 1.74 Å"}, "lowest_mixture_of_other_formulas": [{"formula": "C", "share_of_atoms": 0.482}, {"formula": "NH4Cl", "space_group": "P-43m", "share_of_atoms": 0.429, "formation_energy_eV_per_atom": -0.706, "structure_is_from": "the Materials Project"}, {"formula": "CH4", "space_group": "I-43m", "share_of_atoms": 0.089, "formation_energy_eV_per_atom": -0.258, "structure_is_from": "the Materials Project"}], "energy_above_that_mixture_meV_per_atom": 355}, "measured": ["Measured at 298 K: a = 3.945 Å, b = 13.548 Å, c = 11.993 Å and β = 93.93° (Acta Crystallographica E, 2008; COD 2217005). The relaxed volume is 8.6% smaller. In the measured cell, the relaxed fractional coordinates put every atom but H within 0.20 Å of its measured place, and every H within 0.38 Å. A measured place of H is often rough, above all where it was found with X-rays, which hardly see H and put it too near the atom that it is bonded to."], "notes_on_the_results": {"notes": ["DFT reaches this structure both by itself and after a learned potential has taken the relaxation's first steps. No distortion of lower symmetry was looked for, except any that an order of spins or orbitals brings, so the crystal may be unstable against one.", "Its volume ends 9% smaller than in the measured structure from which it began. The calculation leaves out thermal and zero-point expansion.", "The strongest bonds, judged by their lengths, form separate C₁₄H₁₀N₂Cl₂ groups, and the shortest contact between those is H–H at 2.28 Å. Between atoms other than H it is C–N at 3.29 Å.", "No moments survive from a start with parallel spins.", "The band gap is indirect, from Γ to the zone-boundary point k = (0.5, 0, 0). The least direct gap lies at Γ. Here k is in the reciprocal axes of the conventional cell."]}, "run_times": {"relaxation_and_ground_state": ["The learned potential PET-MAD, first guess at the structure, which DFT may not use (56 atoms): 28 s on 4 vCPUs (Intel Xeon).", "r²SCAN+rVV10 single point, 2 runs (56 atoms, 20 k-points, spin-polarised): 14 to 17 s each on 16 vCPUs (Intel Xeon).", "r²SCAN+rVV10 relaxation, 5 runs (56 atoms): from 12 s (12 k-points, 3 steps) to 53 s (20 k-points, 16 steps) on 16 vCPUs (Intel Xeon), summing to 2.2 min.", "r²SCAN+rVV10 single point with band energies, 2 runs (56 atoms, 16 k-points): 14 s (bands at 14 k-points) and 38 s (bands at 87 k-points) on 16 vCPUs (Intel Xeon).", "Together these used 60 vCPU-minutes."]}}